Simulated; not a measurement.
{"formula": "Ca2Rh2GaSn3", "space_group": "Cm", "property": "Mössbauer parameters", "of": {"nucleus": "119Sn"}, "method": {"name": "r²SCAN", "program": "dft", "known_error": "In our tests its isomer shifts missed 27 measured ones by 0.12 mm/s on average, and its splittings were typically a quarter off, and too large for tin(II)."}, "notes": ["The parameters are for atoms at rest. Velocities are for the γ ray of 23.87 keV. The splitting has the sign of eQVzz, for the excited level's tabulated quadrupole moment Q of −132 mb (Stone, IAEA, INDC(NDS)-0833, 2021). A site's number counts its element's sites in the structure's order.", "The isomer shift is against CaSnO₃ or SnO₂, from the density at the nucleus by a straight line that is fitted to the measured shifts of 27 sites. How well it ranks similar crystals hasn't been tested.", "Spin–orbit coupling is left out, which can move the gradients at and beside Sn. In our tests it moved some heavy elements' by next to nothing, and Bi's in Bi₂Se₃ by over half."], "structure": {"cell": {"a": 10.775, "b": 4.329, "c": 7.339, "beta": 90.08}, "sites": [["Ca", "2a", 0, 0, 0], ["Ca", "2a", 0.1333, 0, 0.5223], ["Rh", "2a", 0.2722, 0, 0.9961], ["Rh", "2a", 0.8503, 0, 0.5076], ["Ga", "2a", 0.7223, 0, 0.808], ["Sn", "2a", 0.4163, 0, 0.3001], ["Sn", "2a", 0.4213, 0, 0.7066], ["Sn", "2a", 0.7069, 0, 0.2013]], "relaxed_in": "r²SCAN", "starting_structure": "a calculated one from the Open Quantum Materials Database"}, "values": {"sites": {"Sn1": {"isomer_shift_mm_per_s": 1.85, "quadrupole_splitting_mm_per_s": -1.21, "Vzz_1e21_V_per_m2": 14.5, "asymmetry": 0.15, "Vzz_axis": "along a"}, "Sn2": {"isomer_shift_mm_per_s": 1.81, "quadrupole_splitting_mm_per_s": -0.9, "Vzz_1e21_V_per_m2": 10.3, "asymmetry": 0.54, "Vzz_axis": "at 61° to its shortest bond (to Rh)"}, "Sn3": {"isomer_shift_mm_per_s": 1.81, "quadrupole_splitting_mm_per_s": -1.28, "Vzz_1e21_V_per_m2": 15.5, "asymmetry": 0.01, "Vzz_axis": "along a"}}, "mean_isomer_shift_mm_per_s": 1.83}, "ground_state": {"method": "r²SCAN", "program": "dft", "energy_above_hull_meV_per_atom": 23, "magnetic_order": "none"}, "notes_on_the_results": {"notes": ["By Löwdin's projections, Sn1's valence shell holds 1.38 s and 2.77 p electrons, of which the p orbital along the axis of Vzz holds 0.83 electrons, and the two across it 0.97 each on average; Sn2's valence shell holds 1.33 s and 2.79 p electrons, of which the p orbital along the axis of Vzz holds 0.88 electrons, and the two across it 0.95 each on average; Sn3's valence shell holds 1.35 s and 2.77 p electrons, of which the p orbital along the axis of Vzz holds 0.83 electrons, and the two across it 0.97 each on average. These counts move charge from anions to cations, so they compare only between sites with like neighbours, and to about 0.03 electron. In our tests an imbalance of under 0.2 electron followed the gradient poorly. In a few test crystals an s electron was worth about +3.6 mm/s of shift, and a p electron −0.4."]}, "run_times": {"this_property": ["r²SCAN single point with electric field gradients, 2 runs (8 atoms): 28 s (1,080 k-points) and 46 s (2,304 k-points) on 16 vCPUs (AMD EPYC).", "r²SCAN single point (8 atoms, 540 k-points): 18 s on 16 vCPUs (AMD EPYC).", "Together these used 25 vCPU-minutes."]}}